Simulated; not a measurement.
{"formula": "Sr3PtO6", "space_group": "R-3", "property": "plasma frequency and Fermi velocity", "method": {"name": "r²SCAN", "program": "The DFT code and BoltzTraP2 26.3.1", "known_error": "In our tests on 28 metals, its plasma frequencies missed the measured ones by 13% in the median and were mostly too high, most of all in the magnets Fe and FeSn, at 1.7 and 2.6 times the measured."}, "notes": ["BoltzTraP2 interpolated the bands from 926 irreducible k-points. The sums over the Fermi surface are at 300 K, without spin–orbit coupling. The plasma frequency is Drude's, unscreened. All electrons are taken to have one mean free path λ, which isn't calculated. Correlations that make electrons heavier are left out.", "These are the figures of the magnetic order that is given, and can change much with that order.", "The remaining notes are on the crystal's structure and ground state.", "Without a U, r²SCAN can turn an insulating oxide or halide with moments into a metal.", "The magnetic orders were compared without spin–orbit coupling, which is strong on Pt, and can change which is lowest.", "r²SCAN can give a metal moments that are too large, or that the real one lacks, and can choose the wrong order."], "caution": "The crystal's structure or ground state is in some doubt; see the notes after the results.", "values": {"plasma_frequency_eV": 0.95, "rms_fermi_velocity_1e5_m_per_s": 0.9, "resistivity_times_mean_free_path_1e-16_ohm_m2": 52.2, "lowest_plasma_frequency_eV": 0.79, "highest_plasma_frequency_eV": 1.02, "resistivity_times_mean_free_path_along_best_axis_1e-16_ohm_m2": 46.2, "resistivity_times_mean_free_path_along_worst_axis_1e-16_ohm_m2": 70.4, "spin_polarisation_of_current_percent": -100}, "structure": {"cell": {"a": 9.88, "c": 11.34}, "sites": [["Sr", "18f", 0.0409, 0.2696, 0.2014], ["Pt", "3a", 0, 0, 0], ["Pt", "3b", 0, 0, 0.5], ["O", "18f", 0.0266, 0.175, 0.9006], ["O", "18f", 0.0264, 0.1779, 0.405]], "relaxed_in": "r²SCAN", "starting_structure": "a calculated one from the Alexandria database"}, "ground_state": {"method": "r²SCAN", "program": "dft", "energy_above_hull_meV_per_atom": 63, "magnetic_order": "ferromagnetic"}, "notes_on_the_results": {"notes": ["The plasma frequency is 1.02 eV in the ab plane and 0.79 along c, with a root mean square of 0.95.", "The resistivity times λ is 46.2 × 10⁻¹⁶ Ω m² in the ab plane and 70.4 along c, with a harmonic mean of 52.2.", "The mean plasma frequency is 0.00 eV for the majority spin and 0.95 eV for the minority spin, which add in squares. In these sums the two spins have 0.00 and 0.68 states per eV and atom. With one relaxation time, the current's spin polarisation is 100%, in favour of the minority spin.", "The remaining notes are on the crystal's structure and ground state.", "Spin–orbit coupling takes the ground state's density of states at the Fermi level from 0.61 to 0.30 per eV per atom. So large a change may come from a sharp peak, and is then unreliable.", "By the formula's charges, its Pt has four 5d electrons, and in an octahedron spin–orbit coupling usually leaves such an ion with no moment (J = 0). So the real crystal may well have no moments on Pt, and no order of them. In our tests K₂OsBr₆ and Ba₂YIrO₆ kept their moments even with the coupling, though both are really non-magnetic (Warzanowski et al., doi:10.1103/PhysRevB.108.125120, 2023; and Hammerath et al., arXiv:1707.06027, 2017)."]}, "run_times": {"this_property": ["r²SCAN single point with band energies, 8 runs (20 atoms, 8×8×8 k-mesh, spin-polarised): from 47 s (bands at 46 k-points) to 1.8 min (bands at 320 k-points) on 16 vCPUs (AMD EPYC), summing to 10 min.", "BoltzTraP2, band interpolation and Boltzmann transport, 4 runs (20 atoms, 10 bands): from 3 s (342 irreducible k-points) to 6 s (926 irreducible k-points) on 4 vCPUs, summing to 17 s.", "Together these used 2.7 vCPU-hours."]}}